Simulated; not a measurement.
{"material": "amorphous Ni₆₇Ca₁₆P₁₂W₅", "family": "amorphous metals", "design": {"base": "Ni", "second": "P", "second_percent": 12, "third": "W", "third_percent": 5, "fourth": "Ca", "fourth_percent": 16}, "nominal_atomic_percent": {"Ca": 16.0, "Ni": 67.0, "P": 12.0, "W": 5.0}, "method": "One cell of this glass, which learned potentials quenched from the melt and DFT then relaxed. One cell's values scatter about the glass's. So fast a quench leaves more disorder than a real glass has, and the composition may really crystallise or unmix. VASP then calculated the cells in r²SCAN at one k-point, without spin. A cell counts as relaxed if no force is over 0.15 eV/Å. For the moduli, our DFT code relaxed the atoms of this cell further, to a tolerance of 0.01 eV/Å, in r²SCAN at one k-point, at VASP's volume and with spin treated as in VASP. No atom moved by more than 0.05 Å. Our DFT code then relaxed the atoms again under each of six strains, at ±1%. A cell gives no moduli if an atom then moves by over 0.15 Å. One k-point is coarse for a metal, so a finer mesh could move the moduli either way. The moduli are Voigt's averages, an upper bound. Neighbours are counted within the mean of their solid-angle shells (but within 0.4 Å of the sum of their covalent radii for a pair of B or P with B, Si, P or Ge), and their means are over the atoms. The mean bond length averages each kind of bond's median. The formation energy is from the elements' crystals and molecules, whose runs had their own cutoff and k-meshes, with no correction.", "check_against_measurements": {"summary": "Against measurements on amorphous metals, this method's mean error, and its root-mean-square error in a change, were: density 3% high and 9% (31 cases); Young's modulus 9% low and 17% (58 cases, and 2 with no value). Over amorphous materials of all sorts, they were 1% high and 2% for 50 bond lengths, and 1% high and 13% for 53 coordination numbers. No formation energy or thermal conductivity was compared. Magnetisations were compared almost only for alloys rich in Fe, Co and Ni. The spins start parallel, so a dilute alloy can keep a moment here and really be no ferromagnet, as Co₄₅Y₅₅ did, with 0.12 T. Moduli for which DFT relaxed the atoms under strain, as here, weren't compared with measurements. In those that were, a learned potential proposed how the atoms shift, which relaxes them less fully, and so gives stiffer values. So this record's method is probably further below measured moduli, on average, than that comparison shows.", "properties": {"density": {"bar": "missed, with an error in a change of 9%, against a bar of 5.5% and 80% for predicting no change", "least_change_taken_as_resolved": "10%"}, "Young's modulus": {"bar": "unchecked", "least_change_taken_as_resolved": "22%"}}}, "atoms_in_the_cell": {"Ca": 16, "Ni": 67, "P": 12, "W": 5}, "density_g_per_cm3": 6.925, "youngs_modulus_gpa": 83.441, "mean_coordination": 11.28, "mean_bond_length_angstrom": 2.667, "formation_energy_ev_per_atom": -0.227, "bulk_modulus_gpa": 120.835, "shear_modulus_gpa": 30.125, "failures": [], "structure_from_the_learned_potential": {"cubic_cell_side_angstrom": 11.205, "positions_angstrom": {"Ca": [[1.492, 2.451, 9.402], [10.914, 8.208, 2.487], [4.425, 9.534, 4.723], [7.585, 0.92, 10.155], [6.04, 4.562, 2.175], [6.087, 8.993, 9.294], [6.558, 7.578, 6.39], [8.734, 6.063, 9.39], [2.414, 0.537, 6.476], [9.886, 9.078, 8.786], [3.499, 4.866, 10.991], [7.163, 2.79, 4.78], [3.068, 3.509, 4.848], [2.189, 0.465, 0.613], [5.396, 10.33, 1.357], [4.953, 2.81, 7.984]], "Ni": [[4.622, 7.524, 2.23], [1.75, 8.576, 4.715], [7.239, 9.547, 4.312], [2.576, 7.621, 0.676], [9.637, 3.577, 10.503], [8.296, 2.791, 1.032], [0.285, 4.129, 3.336], [0.989, 9.276, 11.084], [6.247, 3.575, 10.72], [9.239, 7.639, 0.382], [10.194, 5.546, 1.165], [8.295, 6.566, 2.487], [1.287, 5.845, 1.747], [4.141, 6.984, 9.283], [7.767, 3.587, 8.957], [0.367, 3.486, 0.915], [8.938, 4.261, 2.803], [5.914, 5.332, 8.499], [10.056, 5.852, 4.128], [3.723, 9.861, 8.056], [1.731, 5.612, 9.052], [5.506, 5.049, 5.993], [9.161, 11.137, 3.985], [7.618, 1.673, 7.517], [10.366, 1.455, 0.233], [1.97, 4.148, 7.279], [5.036, 1.039, 5.318], [8.916, 9.599, 6.104], [4.173, 0.373, 9.598], [1.307, 9.086, 7.13], [3.778, 5.542, 7.434], [7.164, 0.142, 5.641], [9.167, 6.078, 6.576], [10.058, 10.231, 0.24], [11.202, 0.014, 7.649], [2.396, 9.435, 2.328], [0.319, 6.995, 10.743], [11.115, 10.144, 5.402], [1.765, 6.603, 6.584], [10.875, 4.25, 8.455], [8.509, 0.401, 1.589], [6.888, 0.453, 3.286], [6.059, 6.012, 10.677], [8.288, 9.279, 2.261], [11.005, 11.088, 2.312], [6.797, 7.732, 0.907], [3.802, 2.523, 1.737], [1.205, 6.221, 4.249], [3.58, 6.597, 5.067], [5.515, 0.038, 7.481], [9.946, 1.857, 8.713], [3.439, 5.401, 2.883], [11.117, 6.75, 8.024], [6.186, 1.853, 1.383], [9.138, 3.497, 6.997], [3.615, 7.869, 7.085], [3.52, 9.34, 10.474], [1.815, 10.576, 9.186], [7.767, 5.405, 4.754], [0.201, 2.51, 6.678], [8.74, 7.766, 4.543], [7.979, 5.105, 0.526], [1.269, 1.971, 2.606], [5.63, 6.292, 4.049], [0.18, 1.196, 4.548], [9.922, 3.141, 4.815], [3.063, 0.671, 3.514]], "P": [[4.721, 7.64, 0.081], [1.346, 10.62, 3.798], [7.654, 10.645, 7.601], [7.378, 4.767, 7.004], [0.176, 4.901, 10.502], [11.104, 0.178, 9.862], [5.015, 1.506, 3.245], [2.583, 7.378, 2.989], [4.703, 2.013, 10.915], [6.657, 7.9, 3.125], [8.05, 9.453, 0.11], [2.149, 3.851, 2.141]], "W": [[10.84, 7.725, 5.791], [0.046, 4.841, 6.037], [9.97, 2.087, 2.632], [9.534, 0.949, 6.212], [1.927, 8.026, 9.139]]}}, "structure_relaxed_by_dft": {"cubic_cell_side_angstrom": 11.203, "positions_angstrom": {"Ca": [[1.545, 2.457, 9.475], [10.962, 8.157, 2.473], [4.391, 9.517, 4.701], [7.625, 0.943, 10.169], [6.06, 4.597, 2.18], [6.123, 9.1, 9.379], [6.551, 7.678, 6.415], [8.714, 6.044, 9.362], [2.435, 0.5, 6.494], [9.896, 9.11, 8.809], [3.539, 4.882, 10.926], [7.16, 2.864, 4.802], [3.031, 3.477, 4.821], [2.218, 0.43, 0.65], [5.407, 10.341, 1.423], [4.963, 2.76, 7.945]], "Ni": [[4.619, 7.552, 2.218], [1.747, 8.526, 4.741], [7.201, 9.582, 4.253], [2.598, 7.598, 0.666], [9.605, 3.533, 10.464], [8.318, 2.794, 1.052], [0.257, 4.153, 3.327], [1.039, 9.234, 11.084], [6.252, 3.58, 10.702], [9.249, 7.67, 0.335], [10.181, 5.565, 1.158], [8.332, 6.578, 2.458], [1.307, 5.815, 1.683], [4.224, 7.063, 9.23], [7.722, 3.553, 8.912], [0.281, 3.5, 0.906], [8.968, 4.268, 2.838], [5.916, 5.277, 8.52], [10.01, 5.872, 4.19], [3.714, 9.787, 8.091], [1.672, 5.575, 9.037], [5.454, 5.12, 6.039], [9.159, 11.096, 3.972], [7.658, 1.651, 7.517], [10.407, 1.433, 0.332], [1.987, 4.103, 7.284], [5.07, 0.995, 5.259], [8.937, 9.606, 6.116], [4.218, 0.328, 9.614], [1.315, 9.07, 7.121], [3.743, 5.535, 7.529], [7.229, 0.145, 5.624], [9.181, 6.072, 6.552], [10.125, 10.23, 0.245], [11.193, 0.001, 7.625], [2.455, 9.383, 2.333], [0.302, 7.001, 10.703], [11.109, 10.118, 5.371], [1.734, 6.564, 6.622], [10.881, 4.227, 8.449], [8.449, 0.327, 1.578], [6.87, 0.557, 3.322], [6.068, 6.029, 10.674], [8.373, 9.193, 2.295], [10.991, 11.054, 2.342], [6.814, 7.76, 0.922], [3.808, 2.609, 1.708], [1.168, 6.213, 4.269], [3.495, 6.522, 5.072], [5.5, 11.171, 7.399], [9.947, 1.838, 8.664], [3.437, 5.333, 2.831], [11.091, 6.78, 8.039], [6.18, 1.891, 1.359], [9.121, 3.523, 7.002], [3.591, 7.859, 6.995], [3.515, 9.338, 10.497], [1.79, 10.547, 9.187], [7.636, 5.567, 4.741], [0.233, 2.514, 6.708], [8.763, 7.849, 4.498], [7.972, 5.118, 0.518], [1.153, 1.957, 2.541], [5.505, 6.305, 4.062], [0.241, 1.174, 4.549], [9.983, 3.108, 4.838], [3.025, 0.709, 3.526]], "P": [[4.747, 7.652, 0.077], [1.369, 10.565, 3.794], [7.64, 10.644, 7.603], [7.371, 4.838, 6.968], [0.121, 4.906, 10.5], [11.094, 0.236, 9.85], [4.972, 1.55, 3.202], [2.599, 7.307, 2.992], [4.694, 2.008, 10.896], [6.658, 7.843, 3.163], [8.087, 9.515, 0.183], [2.093, 3.819, 2.084]], "W": [[10.823, 7.724, 5.799], [0.053, 4.826, 6.038], [9.863, 2.016, 2.704], [9.558, 0.986, 6.163], [1.96, 7.987, 9.122]]}}, "run_times": ["tight r²SCAN relaxation in our DFT code, 6 runs (100 atoms): 26 to 71 s each on 16 vCPUs (AMD EPYC, Intel Xeon).", "r²SCAN relaxations in our DFT code at a strain of each sign, 29 runs (100 atoms): 58 to 243 s each on 16 vCPUs (AMD EPYC, Intel Xeon)."]}